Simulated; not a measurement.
{"property": "adsorption energy", "adsorbate": "NF3", "adsorbate_name": "nitrogen trifluoride", "adsorbate_formula": "F3N", "surface": "Mo(110), with half a layer of O in threefold hollows (2×1)", "series": ["Adsorption of fluorinating gases on Mo(110), with half a layer of O in threefold hollows (2×1), changing the gas", "Adsorption of the compounds MF3 on Mo(110), with half a layer of O in threefold hollows (2×1), changing the central atom M", "Adsorption of NF3 on metals with adsorbed O, changing the metal, with its usual cover of O", "Adsorption of NF3 on the metals, nitrides and oxides that meet in selective deposition, changing the surface"], "definition": "The energy of the slab with one adsorbate, less those of the relaxed clean slab and the free adsorbate, so that a negative one means binding. It has no zero-point, thermal or spin–orbit term.", "method": "Plane-wave PAW DFT, with a dipole correction and Gaussian smearing of 0.2 eV, extrapolated to none. r²SCAN+rVV10 relaxed the slabs at a cutoff of 570 eV with a Γ-centred 3×3 mesh. rev-vdW-DF2 and vdW-DF2 each relaxed the lowest structure and its references again, with no search of its own (so a looser form may be lower in it) and with the slab scaled to its own lattice, at 510 eV (570 for vdW-DF2). The free adsorbate is in a box, at Γ with 0.01 eV of smearing. The DFT code's cutoffs are the middle of a smooth edge, and its single points have its search for lower electronic states. The slab's runs have no spin.", "slab": "The slab was cut from the bulk crystal, with 4 atomic layers. The lowest 2 are held at the bulk's places. Its cell has 64 Mo and 8 O, and one adsorbate on one side, which is 0.89 per nm².", "search": "The learned potential PET-MAD with D3 and another learned potential proposed poses from 208 starts and 48 further moves. DFT took a few steps in 12 trials, and went on to relax 5. The search was for the whole molecule, and didn't look for its reactions, whose products may lie much lower. Starts were put in contact, so a barrier may lie between the gas and a structure here.", "known_errors": "This sort of face wasn't checked against measurements. On others r²SCAN+rVV10 mostly bound small adsorbates too strongly, with mean errors of 23% for atoms, radicals and CO on bare metals, 31% for other molecules there and 41% on bare conducting compounds. Against the RPA on its own structures, on Cu, Ru, Mo and TiN, r²SCAN+rVV10 bound molecules more strongly by 0.42 eV on average (44%, in 38 cases), and atoms and radicals by 0.45 eV (12%, in 17). rev-vdW-DF2 did so by 21% and 13%. In 70 random cases, two searches that were at least as thorough as this one differed by over 0.05 eV in five (by up to 1.2 eV, or about 50%), and in a sixth only one of them found a minimum with the molecule whole. So a lower structure is missed in a few per cent or more. In 25 cases, 1.3 to 2 times the area moved the energy by 0.02 eV on average (1%), and 0.19 at most. On ten metallic faces two more held layers moved CO's and O's energies by 0.06 eV on average (2%), and by 0.13 at most.", "notes": ["The pattern of O is borrowed from W(110)."], "adsorption_energy_eV": {"r²SCAN+rVV10": -0.32, "rev-vdW-DF2": -0.2, "vdW-DF2": -0.2}, "agreement": "The 3 functionals agree on the sign. They span 0.12 eV, or 38% of r²SCAN+rVV10's value.", "lower_product_from_another_start": {"about": "So in r²SCAN+rVV10 the whole adsorbate is at best metastable. The barrier to this wasn't calculated and may be high, and other products may lie lower.", "binding": "It is split into N (bonded to the surface's Mo) and 3 × F (bonded to the surface's Mo). Within the adsorbate 3 F–N bonds opened. Within the slab 2 Mo–O bonds opened and 2 Mo–O bonds formed.", "energy_from_the_same_zero_eV": {"r²SCAN+rVV10": -10.71, "rev-vdW-DF2": -9.96, "vdW-DF2": -10.05}}, "in_r²SCAN+rVV10": {"geometry": {"about": "A bond here is a distance within 0.4 Å of the sum of two covalent radii, or 0.3 Å with H, and a partial one within about 0.7 Å.", "binding": "Its N is near enough to the surface's Mo for a long or partial bond.", "bonds_to_the_surface": {"adsorbate N (which had bonds to 3 F) to surface Mo (which had 1 O among its neighbours)": {"ang": [2.86], "bond_index_ICOBI": [0.07]}}, "height_of_its_lowest_N_over_the_outermost_O_ang": 1.64, "its_most_changed_bonds_free_and_adsorbed_ang": {"F–N": [[1.381, 1.363], [1.381, 1.384], [1.381, 1.38]]}, "angles_free_and_adsorbed_deg": {"at its bonded N": [[101.6, 101.6, 101.6], [102.0, 102.3, 102.5]]}, "largest_move_in_the_slab_but_for_H_ang": {"Mo": 0.05}, "shortest_distance_to_its_periodic_images_ang": 8.76}, "parts_of_the_energy_eV": {"straining_the_slab": 0.02, "straining_the_adsorbate": 0.01, "joining_the_two_in_those_shapes": -0.35}, "rVV10's_term_within_the_whole_eV": -0.23, "bader_charges_e": {"net_on_the_adsorbate's_atoms": -0.03, "at_its_closest_bonds_before_and_after": {"adsorbate N (which had bonds to 3 F)": [0.88, 0.83], "surface Mo (which had 1 O among its neighbours)": [0.37, 0.41]}}, "dipole_of_the_free_adsorbate_debye": 0.22, "work_function_clean_and_covered_eV": [5.17, 4.98], "d_band_centre_of_the_clean_site_from_the_fermi_level_eV": {"Mo": -0.37}, "vibrations": {"about": "Harmonic and unscaled. The slab is fixed. Modes against the surface are rough, and those under 100 cm⁻¹ aren't listed.", "free_per_cm": [1048, 856, 853, 647, 484, 484], "adsorbed_per_cm": [1022, 868, 842, 650, 487, 485, 125], "change_of_zero_point_energy_on_adsorption_eV": 0.02}, "structure": {"about": "In Å, from the slab's nearest atom, with z along the outward normal.", "cell_ang": [[10.891, 0.0, 0.0], [-3.63, 10.268, 0.0], [0.0, 0.0, 25.0]], "adsorbate": ["N -1.85 -1.42 1.64", "F -2.10 -2.74 1.99", "F -0.86 -1.08 2.51", "F -2.95 -0.78 2.17"], "nearest_atoms_of_the_slab": ["O 0.00 0.00 0.00", "Mo -1.46 -0.88 -1.13", "O -4.56 -2.60 0.00", "Mo -3.14 -3.54 -1.12", "O 0.86 -2.59 0.01", "O -5.48 -0.03 0.00", "Mo -4.05 -0.97 -1.12", "O -3.66 -5.16 0.00", "Mo -0.54 -3.44 -1.19", "Mo -2.35 1.71 -1.18"]}}, "as_the_other_functionals_relaxed_it": {"rev-vdW-DF2": {"lattice_longer_by_percent": 0.1, "binding": "No atom of it is within bonding distance of the surface, and it has no ordinary hydrogen bond.", "distance_from_its_N_to_Mo_ang": 3.16}, "vdW-DF2": {"lattice_longer_by_percent": 2.7, "binding": "No atom of it is within bonding distance of the surface, and it has no ordinary hydrogen bond.", "distance_from_its_N_to_Mo_ang": 3.38}}, "orbital_levels_from_the_vacuum_eV": {"about": "An empty level within 1.2 eV of the vacuum is left out.", "r²SCAN+rVV10": {"free_adsorbate": {"highest_filled": -9.03}}}, "runs_below": "They are those on the slab with its adsorbate, and any that ran out of memory. The references' had like inputs, and are left out with their warnings. The first steps were stopped after six on purpose, which the DFT code can call a failure.", "run_times": ["relaxations with a learned potential, and not DFT (76 atoms): 21 s on one shared H100.", "search for poses with the learned potential PET-MAD-S 1.6.0 and D3 (76 atoms): 861 s on 16 vCPUs (AMD EPYC).", "r²SCAN+rVV10 first steps from several poses in the DFT code, 4 runs (76 atoms): 709 to 1,684 s each on 8 vCPUs (AMD EPYC).", "r²SCAN+rVV10 relaxation, 4 runs (76 atoms): 290 to 936 s each on 8 vCPUs (AMD EPYC, Intel Xeon).", "r²SCAN+rVV10 forces at displaced structures, for vibrations, in the DFT code (76 atoms): 2,990 s on 8 vCPUs (AMD EPYC).", "run in the DFT code that needed more memory, 2 runs: 453 to 456 s each on 8 vCPUs (AMD EPYC).", "r²SCAN+rVV10 single point (76 atoms): 354 s on 16 vCPUs (AMD EPYC).", "r²SCAN+rVV10 single point, 3 runs (76 atoms): 296 to 376 s each on 8 vCPUs (AMD EPYC).", "rev-vdW-DF2 relaxation, 2 runs (76 atoms): 264 to 707 s each on 8 vCPUs (AMD EPYC, Intel Xeon).", "rev-vdW-DF2 single point, 2 runs (76 atoms): 104 to 301 s each on 8 vCPUs (AMD EPYC, Intel Xeon).", "vdW-DF2 relaxation, 2 runs (76 atoms): 505 to 641 s each on 8 vCPUs (AMD EPYC, Intel Xeon).", "vdW-DF2 single point, 2 runs (76 atoms): 106 to 419 s each on 8 vCPUs (AMD EPYC, Intel Xeon)."]}